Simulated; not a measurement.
{"formula": "CuInTeS", "space_group": "Cc", "property": "vacancy", "of": {"defect": "Cu vacancy", "charge": 0}, "method": {"name": "r²SCAN+rVV10 supercell, relaxed in a fixed cell", "program": "dft", "known_error": "In 25 pure metals the vacancy's energy was 0.3 eV from the measured one on average and up to 1.1 eV off, and five vacancies other than O's in compounds with a gap were 0.2 to 1.1 eV too low; no alloy or metallic compound was checked, and of magnetic compounds only two oxides, whose O vacancies were 0.3 and 0.9 eV too high."}, "notes": ["It is in a supercell of 64 atoms that repeats every 11.7 Å.", "In the compound the chemical potential of Cu is at most its element's, and wherever it is lower, the vacancy costs less by as much.", "This functional tends to spread holes that may really be localised, with a distortion and a deep level, and no starting structure was made to localise a single one.", "Only the neutral defect was calculated, though in a crystal with a gap a charged one may cost less.", "The values leave out spin–orbit coupling.", "The remaining notes are on the crystal's structure and ground state.", "r²SCAN+rVV10 puts Cu's and Ag's filled d levels too high, so such a compound's gap is typically 0.6 to 1.1 eV too narrow, and can close."], "values": {"formation_energy_with_its_atom_put_in_its_element_eV": 0.41, "the_same_with_no_atom_moved_eV": 0.57, "element_as": "fcc Cu (space group Fm-3m)", "change_of_net_moment_muB": null}, "structure": {"cell": {"a": 8.259, "b": 8.261, "c": 7.165, "beta": 125.06}, "sites": [["Cu", "4a", 0, 0.0969, 0], ["In", "4a", 0.0433, 0.3608, 0.5004], ["Te", "4a", 0.379, 0.1437, 0.2488], ["S", "4a", 0.4136, 0.3882, 0.7514]], "relaxed_in": "r²SCAN+rVV10", "starting_structure": "a calculated one from the Open Quantum Materials Database"}, "ground_state": {"method": "r²SCAN+rVV10", "program": "dft", "energy_above_hull_meV_per_atom": 23, "magnetic_order": "none"}, "notes_on_the_results": {"notes": ["Relaxing moves the nearest atoms: 2 S by 0.01 Å outwards; 2 Te by 0.15 Å inwards.", "It has no moment in this cell, where both spins share an odd number of electrons equally, though a lone vacancy would have at least one unpaired. The crystal's gap in r²SCAN+rVV10 is 0.47 eV, and the vacancy leaves 1.0 holes in the valence band or near it. Electrons or holes crowd the band of so small a cell, and an estimate of that, 0.08 eV, has been taken off the energy.", "A learned potential (PET-OMat) gave DFT its first guess, and found no other low minimum by pushing the atoms around this vacancy. Four further starting structures for DFT had a new bond between two of the vacancy's anions. Those gave no clearly lower form."]}, "run_times": {"this_property": ["The learned potential PET-OMat, relaxations of a supercell with a vacancy (63 atoms, 1 defect position): 31 s on 16 vCPUs (AMD EPYC).", "r²SCAN+rVV10 relaxation in a fixed cell, 6 runs (9 k-points): from 59 s (63 atoms, 7 steps) to 4.2 min (63 atoms, 5 steps) on 16 vCPUs, summing to 11 min.", "r²SCAN+rVV10 single point, 12 runs (63 atoms): from 45 s (9 k-points) to 2.2 min (9 k-points, spin-polarised) on 16 vCPUs, summing to 17 min.", "r²SCAN+rVV10 single point (8 atoms, 72 k-points): 12 s on 4 vCPUs (Intel Xeon).", "Together these used 7.8 vCPU-hours.", "Its runs, timed or not, include those on the perfect crystal, but not any shared ones behind its element's energy."]}}